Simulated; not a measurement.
{"formula": "CsCdAsSe3", "space_group": "P2_1/c", "property": "point defect", "of": {"defect": "interstitial H"}, "method": {"name": "HSE06 supercell at one k-point, with the atoms held where r²SCAN+rVV10 left them after a search in PBEsol, and corrected for its size", "program": "VASP 6.6.1, with our DFT code for the band gap and the permittivities, and pydefect 0.10.1 for the correction", "known_error": "Hydrogen's levels were 0.09 eV from measured ones on average in eight semiconductors."}, "notes": ["Charges from +1 to −1 were calculated, in a supercell of 48 atoms whose images lie 12.5 Å apart. There, at one mean-value k-point, away from Γ, VASP relaxed eleven defect structures with PBEsol, and then, with r²SCAN+rVV10, the best at each charge that the defect held. A relaxation stops, often at its first step in the second functional, once it is predicted to gain under 4 meV more in the first or 8 meV in the second, and that gain is counted. One that runs out of steps may have up to 50 meV left. The size correction (after Kumagai and Oba) uses a static permittivity of 6.5 to 10.5 by axis.", "Only its likeliest places were calculated, so a lower one may have been missed. Only the nearest neighbours are listed, so longer bonds may be left out.", "The remaining notes are on the crystal's structure and ground state.", "The gap in r²SCAN+rVV10 is typically 20 to 30% too narrow, by our tests."], "caution": "Some of these results are doubtful; see the notes after them.", "values": {"host_band_gap_eV": 2.83, "stable_charges": [1, -1], "further_charges_may_be_stable": true, "transition_levels": [{"charges": "+1/-1", "above_valence_band_eV": 1.65, "below_conduction_band_eV": 1.18}]}, "structure": {"cell": {"a": 10.377, "b": 6.886, "c": 14.674, "beta": 132.18}, "sites": [["Cs", "4e", 0.1169, 0.207, 0.1818], ["Cd", "4e", 0.4818, 0.1714, 0.1425], ["As", "4e", 0.4027, 0.6441, 0.0321], ["Se", "4e", 0.2085, 0.1148, 0.4719], ["Se", "4e", 0.2535, 0.6848, 0.3446], ["Se", "4e", 0.3387, 0.6533, 0.6341]], "relaxed_in": "r²SCAN+rVV10", "starting_structure": "a measured one from the Crystallography Open Database"}, "ground_state": {"method": "r²SCAN+rVV10", "program": "our DFT code", "energy_above_hull_meV_per_atom": 0, "magnetic_order": "none"}, "notes_on_the_results": {"notes": ["VASP then ran HSE06 on three of the defect's structures and on the perfect cell, with the atoms held. Those are the states that were stable in r²SCAN or might become so, and the hybrid hasn't tested any other charge. The valence-band top is the perfect cell's highest level, moved by r²SCAN's step from its k-point to the true top, and the gap of 2.8 eV is HSE06's by our DFT code.", "As the Fermi level rises through the gap, the defect's charge goes from +1 to −1. (+1/−1) lies 1.65 eV above the valence-band top and 1.18 eV below the conduction-band bottom. It takes more than one electron at once, but there the charge 0 lies 0.06 eV higher, so near that a negative U isn't shown.", "Counting from the valence-band top, the study from r²SCAN+rVV10's energies, in the same gap, has (+1/−1) at 1.52 eV.", "At a charge of +1, it has 1 Se at 1.49 Å. At a charge of −1, it has 2 As at 1.68 to 1.83 Å.", "At a charge of −1 at least one starting structure didn't settle, or rearranged the whole cell, and is left out.", "HSE06 often makes so wide a gap too narrow, by a few tenths of an eV or, in the widest, by over 2 eV, so levels may lie further from one edge or both than is given, and one just inside the true gap may be missed."]}, "run_times": {"this_property": ["Our DFT code, r²SCAN single point (24 atoms, 18 k-points): 27 s on 4 vCPUs (AMD EPYC).", "Our DFT code, r²SCAN single point (24 atoms, 54 k-points): 19 s on 16 vCPUs (AMD EPYC).", "Our DFT code, r²SCAN single point with band energies, 4 runs (24 atoms): from 15 s (45 k-points, bands at 4 k-points) to 35 s (18 k-points, bands at 58 k-points) on 16 vCPUs, summing to 1.7 min.", "Our DFT code, HSE06 single point with band energies (24 atoms, 18 k-points, bands at 3 k-points): 6.3 min on 32 vCPUs (Intel Xeon).", "Our DFT code, r²SCAN DFPT Γ-point phonons, permittivity and Born charges with their ground state (24 atoms, 24 k-points, further k-points of its own for the field's response): 8.0 min on 16 vCPUs (Intel Xeon).", "pydefect, finite-size charge corrections, 13 runs: 2 s each on 4 vCPUs (AMD EPYC), summing to 26 s.", "Its runs, timed or not, include those on the perfect crystal, and the semilocal search for the defect's structures."]}}